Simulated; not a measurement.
{"formula": "La6Sn2GeTe3", "space_group": "C2/m", "property": "plasma frequency and Fermi velocity", "method": {"name": "r²SCAN+rVV10", "program": "The DFT code and BoltzTraP2 26.3.1", "known_error": "In our tests on 28 metals, its plasma frequencies missed the measured ones by 13% in the median and were mostly too high, most of all in the magnets Fe and FeSn, at 1.7 and 2.6 times the measured."}, "notes": ["BoltzTraP2 interpolated the bands from 2799 irreducible k-points. The sums over the Fermi surface are at 300 K, without spin–orbit coupling. The plasma frequency is Drude's, unscreened. All electrons are taken to have one mean free path λ, which isn't calculated. Correlations that make electrons heavier are left out."], "caution": "Some of these results are doubtful; see the notes after them.", "structure": {"cell": {"a": 20.04, "b": 4.57, "c": 9.221, "beta": 103.6}, "sites": [["La", "4i", 0.1592, 0, 0.0858], ["La", "4i", 0.1686, 0, 0.5774], ["La", "4i", 0.4982, 0, 0.7685], ["Sn", "4i", 0.3338, 0, 0.6677], ["Ge", "2a", 0, 0, 0], ["Te", "2c", 0, 0, 0.5], ["Te", "4i", 0.332, 0, 0.1657]], "relaxed_in": "r²SCAN+rVV10", "starting_structure": "a calculated one from the Alexandria database"}, "values": {"plasma_frequency_eV": 1.2, "rms_fermi_velocity_1e5_m_per_s": 3.52, "resistivity_times_mean_free_path_1e-16_ohm_m2": 135, "lowest_plasma_frequency_eV": 1.08, "highest_plasma_frequency_eV": 1.31, "resistivity_times_mean_free_path_along_best_axis_1e-16_ohm_m2": 122, "resistivity_times_mean_free_path_along_worst_axis_1e-16_ohm_m2": 163}, "ground_state": {"method": "r²SCAN+rVV10", "program": "dft", "energy_above_hull_meV_per_atom": 28, "magnetic_order": "none"}, "notes_on_the_results": {"notes": ["The plasma frequency is 1.31 eV at 10° from [101], 1.19 along b and 1.08 at 23° from c, with a root mean square of 1.20. On their own k-mesh, these sums have 0.15 states per eV and atom at the Fermi level.", "The resistivity times λ is 122 × 10⁻¹⁶ Ω m² at 17° from [101], 126 along b and 163 at 24° from [10−1], with a harmonic mean of 135.", "In this method it has few carriers, whose number rests on a slight overlap of the bands, so these figures are only rough."]}, "run_times": {"this_property": ["r²SCAN+rVV10 single point with band energies, 10 runs (12 atoms, 135 k-points): from 21 s (bands at 58 k-points) to 2.0 min (bands at 1,400 k-points) on 16 vCPUs (AMD EPYC), summing to 9.7 min.", "BoltzTraP2, band interpolation and Boltzmann transport, 5 runs (12 atoms, 8 bands): from 2 s (58 irreducible k-points) to 33 s (2,799 irreducible k-points) on 4 vCPUs (Intel Xeon), summing to 45 s.", "Together these used 2.6 vCPU-hours."]}}